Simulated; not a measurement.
{"formula": "BiSbSe3", "space_group": "Pnma", "property": "point defect", "of": {"defect": "interstitial Se"}, "method": {"name": "HSE06 supercell at one k-point, with the atoms held where r²SCAN+rVV10 left them after a search in PBEsol, and corrected for its size", "program": "VASP 6.6.1, with our DFT code for the band gap and the permittivities, and pydefect 0.10.1 for the correction", "known_error": "This sort of defect wasn't checked systematically, but donors' levels deeper than 0.1 eV were 0.3 eV from measured ones on average, and anion vacancies' 0.5 eV."}, "notes": ["Charges from +4 to −2 were calculated, in a supercell of 60 atoms whose images lie 11.6 Å apart. There, at one mean-value k-point, away from Γ, VASP relaxed 24 defect structures with PBEsol, and then, with r²SCAN+rVV10, the best at each charge that the defect held. A relaxation stops, often at its first step in the second functional, once it is predicted to gain under 4 meV more in the first or 8 meV in the second, and that gain is counted. One that runs out of steps may have up to 50 meV left. The size correction (after Kumagai and Oba) uses a static permittivity of 16 to 128 by axis.", "Each charge's spin was chosen at a k-point that splits degenerate levels, and in PBEsol unless another came close there, so a higher one may be the true one. Only its likeliest places were calculated, so a lower one may have been missed. Only the nearest neighbours are listed, so longer bonds may be left out.", "The remaining notes are on the crystal's structure and ground state.", "The ground state's band edges weren't searched for again with spin–orbit coupling, so its gap with that may be too wide. The ground state's two gaps alone don't show whether spin–orbit coupling has inverted the bands.", "Without spin–orbit coupling, the gap in r²SCAN+rVV10 of a compound of Pb, Bi or Po can be far wider than the real one, as it is in PbTe and Bi₂Te₃.", "With spin–orbit coupling a gap in r²SCAN+rVV10 is usually too narrow, unless the bands are inverted, so it needn't be nearer the real one than the gap without."], "caution": "Some of these results are doubtful; see the notes after them.", "values": {"host_band_gap_eV": 1.34, "stable_charges": null, "transition_levels": [{"charges": "+4/+3", "above_valence_band_eV": null, "below_conduction_band_eV": null}, {"charges": "+3/+2", "above_valence_band_eV": null, "below_conduction_band_eV": null}, {"charges": "+2/0", "above_valence_band_eV": 0.58, "below_conduction_band_eV": 0.76}, {"charges": "0/-2", "above_valence_band_eV": 1.27, "below_conduction_band_eV": 0.07}]}, "structure": {"cell": {"a": 11.902, "b": 4.065, "c": 11.578}, "sites": [["Bi", "4c", 0.0098, 0.25, 0.1671], ["Sb", "4c", 0.3517, 0.25, 0.9546], ["Se", "4c", 0.0543, 0.25, 0.6293], ["Se", "4c", 0.2105, 0.25, 0.3049], ["Se", "4c", 0.3728, 0.25, 0.5556]], "relaxed_in": "r²SCAN+rVV10", "starting_structure": "a calculated one from the Materials Project"}, "ground_state": {"method": "r²SCAN+rVV10", "program": "our DFT code", "energy_above_hull_meV_per_atom": 5, "magnetic_order": "none"}, "notes_on_the_results": {"notes": ["VASP then ran HSE06 on seven of the defect's structures and on the perfect cell, with the atoms held. Those are the states that were stable in r²SCAN or might become so, and the hybrid hasn't tested any other charge. The valence-band top is the perfect cell's highest level, moved by r²SCAN's step from its k-point to the true top, and the gap of 1.3 eV is HSE06's by our DFT code. These values leave out spin–orbit coupling, which narrows the ground state's gap by 0.29 eV.", "A carrier is widely spread in the hybrid. In so small a cell its exchange with itself and the size correction then make its level too deep, so that isn't settled.", "As the Fermi level rises through the gap, the defect's charge seems to go from +4 to +3, then +2, then 0, then −2. (+4/+3) isn't settled, and came out 0.03 eV above the valence-band top and 1.31 eV below the conduction-band bottom. (+3/+2) isn't settled, and came out 0.37 eV above the valence-band top and 0.96 eV below the conduction-band bottom. (+2/0) lies 0.58 eV above the valence-band top and 0.76 eV below the conduction-band bottom. It takes more than one electron at once (negative U), and there the charge +1 lies 0.25 eV higher. (0/−2) lies 1.27 eV above the valence-band top and 0.07 eV below the conduction-band bottom. It takes more than one electron at once (negative U), and there the charge −1 lies 0.64 eV higher.", "Counting from the valence-band top, the study from r²SCAN+rVV10's energies, in the same gap, has (+4/+3) at 0.18 eV; (+3/+2) at 0.21 eV; (+2/0) at 0.51 eV; (0/−2) at 1.19 eV.", "At a charge of −2, it has 1 Sb at 2.72 Å, 2 Bi at 2.79 Å and 3 Se at 2.90 to 2.99 Å. At a charge of 0, it has 1 Se at 2.36 Å and 1 Sb at 2.67 Å, and one Se atom has moved 0.7 Å away from it. At a charge of +2, it has 2 Se at 2.41 to 2.50 Å and 1 Sb at 2.94 Å, and one Se atom has moved 0.8 Å away from it. At a charge of +3, with one unpaired electron, it has 2 Se at 2.38 to 2.50 Å, and one Se atom has moved 0.8 Å away from it. At a charge of +4, it has 3 Se at 2.42 to 2.74 Å and 1 Sb at 2.75 Å, and one Sb atom has moved 0.7 Å away from it.", "At a charge of +3 a carrier has a wide orbital, which in so small a cell gains up to 0.08 eV too much by exchange with itself, so it may be bound that much less.", "That near the valence-band top, and at so high a charge, (+4/+3) may not lie in the gap at all, given the error of the correction for the cell's size. That near the conduction-band bottom, and at so high a charge, (0/−2) may not lie in the gap at all, given the error of the correction for the cell's size. The search stops at a charge of +4, though the defect has more electrons to lose. So a level may be missing where the Fermi level is low."]}, "run_times": {"this_property": ["Our DFT code, r²SCAN single point (20 atoms, 20 k-points): 20 s on 4 vCPUs (Intel Xeon 6975P-C).", "Our DFT code, r²SCAN single point (20 atoms, 84 k-points): 15 s on 16 vCPUs (AMD EPYC).", "Our DFT code, r²SCAN single point with band energies, 3 runs (20 atoms, 20 k-points): from 13 s (bands at 22 k-points) to 21 s (bands at 54 k-points) on 16 vCPUs (AMD EPYC), summing to 50 s.", "Our DFT code, r²SCAN single point with band energies, 3 runs (20 atoms): from 18 s (20 k-points, bands at 10 k-points) to 28 s (32 k-points, bands at 4 k-points) on 4 vCPUs, summing to 72 s.", "Our DFT code, HSE06 single point with band energies (20 atoms, 32 k-points, bands at 3 k-points): 4.4 min on 32 vCPUs (AMD EPYC).", "Our DFT code, r²SCAN DFPT Γ-point phonons, permittivity and Born charges with their ground state (20 atoms, 40 k-points, further k-points of its own for the field's response): 49 min on 4 vCPUs (AMD EPYC 7R43).", "pydefect, finite-size charge corrections, 31 runs: 2 to 4 s each on 4 vCPUs, summing to 83 s.", "Its runs, timed or not, include those on the perfect crystal, and the semilocal search for the defect's structures."]}}